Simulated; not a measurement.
{"formula": "MgTiF5", "space_group": "C2/c", "property": "relaxed structure and formation energy", "method": {"name": "r²SCAN+U (U = 1.4 eV on Ti)", "program": "dft", "known_error": "On oxides and halides with a U in our tests, it missed measured formation enthalpies by 0.03 eV per atom and volumes by 1% on average. Its competing phases and elements may have used any of our builds. Put on one zero, their energies agreed within 0.13 meV per atom in nine of ten, but about one magnetic run in fifty ended in another state."}, "notes": ["A learned potential took the relaxation's first steps, and DFT finished it. No distortion of lower symmetry was looked for, except any that an order of spins or orbitals brings, so the crystal may be unstable against one.", "The hull is built from a list of measured and predicted phases of these elements, in the same method. Most of those were relaxed by a learned potential and then loosely by DFT, which in a few left the potential's cell as it was.", "The energies of the metals with a U, and of O₂, F₂ and Cl₂, each have a shift that is fitted to measured formation enthalpies.", "In our tests on fluorides of Cr and Co, the method favoured the metal's higher valence by about 0.2 eV per metal atom, which bears on the energy above the hull.", "A label such as F1 counts that element's sites, in the structure's order.", "The formation energy is relative to hcp Mg, Ti's fitted energy and F₂'s fitted energy.", "The relaxed crystal is itself among the listed phases, one from the Materials Project.", "In our tests on five chlorides and bromides, the gap in r²SCAN with a U was up to 1.5 eV too narrow. We have tested no fluoride, whose gap may be several eV too narrow.", "r²SCAN+U can choose the wrong magnetic order, or give one to a crystal that really has none.", "A U can give moments to a compound with one d electron that really has none, as it does the metal SrVO₃, and VO₂, whose ions really pair."], "caution": "Some of these results are doubtful; see the notes after them.", "values": {"formation_energy_eV_per_atom": -3.713, "energy_above_hull_meV_per_atom": 41, "band_gap_eV": 2.3, "gap_is_direct": false, "least_direct_gap_eV": 2.33, "density_g_per_cm3": 3.14, "volume_Å3_per_atom": 12.64, "magnetic_order": "antiferromagnetic", "kind_of_order_is_decided_in_this_method": false, "net_moment_μB_per_formula_unit": 0.0, "dimensions_of_bonding": 3, "is_polar": false, "nearest_neighbours_Å": {"Ti–F": 1.9, "Mg–F": 1.94}, "neighbours": {"Mg": "7 F (5 at 1.94 to 2.10 and 2 at 2.51 Å) [distorted MgF₇ pentagonal bipyramid]", "Ti": "6 F (2 at 1.90, 2 at 1.99 and 2 at 2.04 Å) [TiF₆ octahedron, angles 78 to 102°]", "F1": "2 Ti at 2.04 Å and 1 Mg at 2.10 Å", "F2": "2 Mg at 1.97 and 2.51 Å and 1 Ti at 1.99 Å", "F3": "1 Ti at 1.90 Å and 1 Mg at 1.94 Å"}, "shortest_distances_of_other_pairs_Å": {"Mg–Ti": 3.49, "Ti–Ti": 3.7, "Mg–Mg": 3.71}, "lowest_mixture_of_other_formulas": [{"formula": "TiF3", "space_group": "C2/c", "share_of_atoms": 0.571, "formation_energy_eV_per_atom": -3.682, "structure_is_from": "the Materials Project"}, {"formula": "MgF2", "space_group": "P4_2/mnm", "share_of_atoms": 0.429, "formation_energy_eV_per_atom": -3.849, "structure_is_from": "the Materials Project"}], "energy_above_that_mixture_meV_per_atom": 41}, "structure": {"cell": {"a": 8.509, "b": 6.25, "c": 7.399, "beta": 115.95}, "sites": [["Mg", "4e", 0, 0.4729, 0.25], ["Ti", "4a", 0, 0, 0], ["F", "4e", 0, 0.1369, 0.25], ["F", "8f", 0.0202, 0.3094, 0.9509], ["F", "8f", 0.2466, 0.0364, 0.6354]], "relaxed_in": "r²SCAN+U (U = 1.4 eV on Ti)", "before_relaxation": {"source": "a calculated one from the Alexandria database", "space_group": "C2/c", "cell": {"a": 8.606, "b": 6.323, "c": 7.479, "beta": 115.95}, "sites": [["Mg", "4e", 0, 0.4743, 0.25], ["Ti", "4a", 0, 0, 0], ["F", "4e", 0, 0.1367, 0.25], ["F", "8f", 0.0175, 0.3086, 0.9508], ["F", "8f", 0.2454, 0.0316, 0.6327]]}}, "notes_on_the_results": {"notes": ["The lowest orders that were compared lie within 1 meV per magnetic atom of each other, so in this method the crystal would order only below about 10 K, if at all, unless other pairs of spins couple more strongly.", "Through its 7 F, Mg shares edges with 2 Mg and 2 Ti, and corners with 4 Ti. Through its 6 F, Ti shares edges with 2 Mg, and corners with 4 Mg and 2 Ti (Ti–F–Ti 130°).", "Another structure of this formula, one from the Materials Project in space group P2_1/c, lies 10 meV per atom above the crystal.", "The magnetic order is undecided, since the lowest states are too close to rank with confidence.", "The gap depends on the order: in r²SCAN+U and on the same k-points, another state, with a net moment of 1.0 μB per formula unit, has a gap that is 0.20 eV narrower.", "Occupations of the d shells' natural orbitals, out of 1 for each spin, with U = 1.4 eV on Ti: Ti, majority 0.98, 0.20, 0.15, 0.11, 0.09 and minority 0.18, 0.15, 0.10, 0.09, 0.06.", "The electrons with a U may settle in several states, and this is the lowest that a search found in this cell.", "The band gap is indirect, from the zone-boundary point k = (0.5, 0.5, −0.5) to the zone-boundary point k = (0.5, 0.5, 0). The least direct gap lies at the zone-boundary point k = (0.5, 0.5, 0). Here k is in the reciprocal axes of the conventional cell."]}, "run_times": {"relaxation_and_ground_state": ["The learned potential PET-MAD, first guess at the structure, which DFT may not use (14 atoms): 13 s on 4 vCPUs (AMD EPYC).", "r²SCAN+U single point, 14 runs: from 7 s (14 atoms, 45 k-points, light settings) to 26 s (28 atoms, 24 k-points, spin-polarised, light settings) on 4 vCPUs (AMD EPYC), summing to 3.6 min.", "r²SCAN+U single point, 4 runs (spin-polarised): from 10 s (28 atoms, 24 k-points, light settings) to 26 s (14 atoms, 245 k-points) on 16 vCPUs (AMD EPYC), summing to 60 s.", "r²SCAN+U search for the lowest filling of the orbitals, 2 runs (14 atoms, 16 k-points, spin-polarised, light settings): 15 to 42 s each on 4 vCPUs (AMD EPYC).", "r²SCAN+U relaxation (14 atoms, 60 k-points, spin-polarised, 6 steps): 12 s on 16 vCPUs (AMD EPYC).", "r²SCAN+U single point with band energies, 2 runs (14 atoms, 245 k-points, spin-polarised): 25 s (bands at 82 k-points) and 26 s (bands at 188 k-points) on 16 vCPUs (AMD EPYC).", "Together these used 52 vCPU-minutes."]}}